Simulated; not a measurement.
{"material": "amorphous B₂O₃ on monolayer MoSe₂", "family": "amorphous insulators on monolayer channels", "design": {"channel": "MoSe2", "host": "B", "guest": null, "share": 0.2, "nitrogen": 0}, "what": "one periodic stack of amorphous B₂O₃ and monolayer MoSe₂, with two interfaces", "formula": "Mo12B62H8O97Se24", "method": "A stack is periodic, with one perfect trigonal prismatic sheet of 12 formula units between the two faces of a film of the insulator. The film was melted and quenched alone by the learned potential PET-MAD, with every mass set to 25 u, and four hydrogens on each face, which extra anions balance (two H₂O in an oxide). Restraints kept it within 21 Å, the anions apart, and each hydrogen on an anion near its face. That potential, with D3's dispersion, laid the sheet on the film and set the stack's height. Then r²SCAN+rVV10 relaxed its atoms for up to about eight steps at Γ, and r²SCAN at one other k-point lined up the sheet and the film's middle by the potentials at their atoms. The insulator's edges are medians over 6 cells of the glass alone, which PET-MAD quenched and r²SCAN relaxed. They are from PBE0 with 1/ε∞ of exact exchange, in one snapshot of PET-MAD's zero-point and 300 K vibrations. The sheet is cut from the 2H crystal, as r²SCAN+rVV10 relaxes that. Its edges are the free sheet's in HSE06, each moved as spin–orbit coupling moves r²SCAN's. The code is our DFT code, but for the crystal, the spin–orbit shifts and the glass's ε∞, which are VASP's.", "check_against_measurements": {"summary": "This method failed its check, against 20 barriers for holes by photoemission on MoS₂ and WS₂ of one or more layers. A change of insulator was 1.31 eV off (root mean square), where 0.5 was allowed and predicting no change gives 1.28. The values were 1.0 eV off, and the worst, one each of TiO₂ and ZnO, 2.5 eV. Three changes of channel on silica were 0.95 eV off, against 0.57. Six conduction edges by internal photoemission were from 0.4 eV too low to 1.4 eV too high. These figures are from before hydrogen was tethered to the anions in the melt. The channel's gap, which the barrier for electrons subtracts, is unchecked, as are the density, the permittivity and the bonds.", "properties": {}}, "caveats": ["The barriers rest on the dipoles of the film's faces, which the potential and the assumed amount of hydrogen set, and the standard errors leave that out. The potential feels no long-range field, and nothing keeps a film unpolarised. So a stack's barriers are for the film's middle, between faces whose own can differ by 2 eV. An insulator that is grown on a sheet may meet it quite differently, and its screening of the sheet's gap isn't included.", "A stack has a gap if r²SCAN gives it over 0.3 eV at its one k-point. The others are averaged in, and the mean is unsound if they are the majority.", "By our own rule, a cell is partly crystallised if its cations' strongest Bragg peak is over half a perfect crystal's. Glassy ones have 0.15 to 0.4 of it, and some lie between.", "The hybrid's gaps of these glasses can miss those of real films by about 2 eV either way. Silica's is 9.9 eV against a measured 8.9 (Afanas'ev and Stesmans, 2000).", "The quick quench leaves defects in some films, such as molecules of water, or silicon with under four anions."], "this_stack": {"electron_barrier_ev": 3.874, "hole_barrier_ev": 4.71, "r2scan_gap_at_one_k_point_ev": 2.008}, "mean_of_all_stacks": {"electron_barrier_ev": 3.11, "hole_barrier_ev": 5.475, "percent_with_a_gap": 100.0}, "partly_crystallised": false, "strongest_bragg_peak_of_the_cations": 0.141, "closest_pair_across_without_hydrogen": {"atoms": "Se–B", "angstrom": 3.22}, "hydrogens_on_no_anion": 0, "oxygens_with_two_or_more_hydrogens": 1, "quench_ps": 15.0, "structure_from_learned_potential": {"lattice_angstrom": [[11.46, 0.0, 0.0], [-5.73, 9.924, 0.0], [0.0, 0.0, 28.599]], "sites_fractional": [["Mo", 0.1752, 0.672, 0.0651], ["Se", 0.841, 0.3371, 0.0076], ["Se", 0.8427, 0.3386, 0.1234], ["Mo", 0.3417, 0.0046, 0.0653], ["Se", 0.0079, 0.6712, 0.0073], ["Se", 0.0089, 0.6716, 0.1231], ["Mo", 0.1749, 0.1703, 0.065], ["Se", 0.8411, 0.8373, 0.0076], ["Se", 0.8421, 0.8378, 0.1234], ["Mo", 0.342, 0.5044, 0.0653], ["Se", 0.0076, 0.1704, 0.0072], ["Se", 0.0087, 0.1716, 0.1225], ["Mo", 0.5079, 0.8372, 0.0663], ["Se", 0.1757, 0.505, 0.0075], ["Se", 0.1748, 0.5054, 0.1226], ["Mo", 0.5097, 0.3375, 0.0651], ["Se", 0.175, 0.0041, 0.0073], ["Se", 0.1749, 0.0045, 0.1231], ["Mo", 0.6751, 0.6707, 0.0658], ["Se", 0.3425, 0.3378, 0.0073], ["Se", 0.3426, 0.337, 0.1223], ["Mo", 0.8418, 0.004, 0.0656], ["Se", 0.5091, 0.6713, 0.0081], ["Se", 0.5076, 0.67, 0.1237], ["Mo", 0.6751, 0.1712, 0.0658], ["Se", 0.3427, 0.8384, 0.0076], ["Se", 0.3406, 0.8378, 0.1236], ["Mo", 0.8418, 0.5044, 0.0654], ["Se", 0.5091, 0.1707, 0.0073], ["Se", 0.5081, 0.1711, 0.1233], ["Mo", 0.0085, 0.8381, 0.0653], ["Se", 0.6756, 0.5049, 0.0074], ["Se", 0.6753, 0.504, 0.1233], ["Mo", 0.0082, 0.3379, 0.0652], ["Se", 0.6747, 0.0033, 0.0089], ["Se", 0.6754, 0.0046, 0.1237], ["O", 0.4053, 0.8496, 0.8426], ["B", 0.3789, 0.0421, 0.3453], ["O", 0.6324, 0.9839, 0.4009], ["B", 0.8053, 0.752, 0.8263], ["O", 0.643, 0.2374, 0.8403], ["O", 0.4831, 0.9801, 0.7478], ["O", 0.1803, 0.6933, 0.4267], ["O", 0.1211, 0.087, 0.6382], ["O", 0.1207, 0.0613, 0.3308], ["B", 0.8231, 0.7169, 0.5521], ["O", 0.1713, 0.0223, 0.7411], ["O", 0.3021, 0.8527, 0.5819], ["O", 0.3374, 0.7471, 0.7686], ["O", 0.7474, 0.3925, 0.7787], ["B", 0.3775, 0.5845, 0.567], ["O", 0.0113, 0.9001, 0.2447], ["B", 0.6468, 0.5522, 0.3516], ["B", 0.7516, 0.4254, 0.328], ["O", 0.3156, 0.2921, 0.8714], ["B", 0.5895, 0.6492, 0.2817], ["B", 0.756, 0.5524, 0.6896], ["B", 0.0119, 0.7368, 0.8348], ["B", 0.217, 0.9555, 0.7133], ["O", 0.3305, 0.4808, 0.3772], ["B", 0.5549, 0.2108, 0.5914], ["O", 0.1036, 0.1306, 0.2302], ["O", 0.3376, 0.2302, 0.7112], ["B", 0.7484, 0.2323, 0.2895], ["B", 0.0267, 0.1111, 0.6182], ["B", 0.163, 0.5566, 0.3075], ["O", 0.9553, 0.4387, 0.7424], ["O", 0.356, 0.15, 0.3425], ["O", 0.4815, 0.4249, 0.6677], ["O", 0.2485, 0.8676, 0.7339], ["B", 0.8288, 0.8849, 0.6022], ["B", 0.9941, 0.2872, 0.5784], ["B", 0.5217, 0.8211, 0.2718], ["O", 0.4794, 0.0796, 0.5783], ["O", 0.7349, 0.8527, 0.4185], ["O", 0.4918, 0.4304, 0.8206], ["B", 0.8034, 0.3131, 0.5635], ["O", 0.5824, 0.8703, 0.2297], ["B", 0.0935, 0.246, 0.2306], ["O", 0.8733, 0.4039, 0.5282], ["B", 0.0045, 0.44, 0.5194], ["B", 0.7021, 0.8643, 0.7771], ["O", 0.2165, 0.965, 0.8921], ["O", 0.6008, 0.5739, 0.7582], ["B", 0.0227, 0.4051, 0.774], ["O", 0.0778, 0.6804, 0.8307], ["O", 0.0618, 0.3778, 0.5434], ["O", 0.8345, 0.5289, 0.298], ["O", 0.4258, 0.7241, 0.905], ["B", 0.8839, 0.129, 0.2707], ["B", 0.6728, 0.679, 0.7274], ["O", 0.3632, 0.8031, 0.4795], ["O", 0.9387, 0.7957, 0.8376], ["B", 0.3509, 0.6069, 0.8795], ["O", 0.8942, 0.0132, 0.6177], ["O", 0.5292, 0.7203, 0.2956], ["B", 0.1976, 0.0284, 0.6306], ["B", 0.5606, 0.3791, 0.6485], ["O", 0.9781, 0.2406, 0.2463], ["O", 0.8636, 0.2545, 0.5886], ["O", 0.7737, 0.8457, 0.8123], ["O", 0.4864, 0.6158, 0.5939], ["B", 0.3324, 0.4765, 0.4236], ["O", 0.3956, 0.8399, 0.3973], ["B", 0.262, 0.4091, 0.3384], ["O", 0.8028, 0.1159, 0.904], ["O", 0.7548, 0.3941, 0.9033], ["O", 0.4912, 0.849, 0.5464], ["O", 0.2261, 0.9657, 0.6662], ["O", 0.1481, 0.216, 0.7509], ["B", 0.6072, 0.0278, 0.7674], ["B", 0.3289, 0.8248, 0.3119], ["O", 0.9831, 0.8228, 0.324], ["O", 0.29, 0.9181, 0.3256], ["O", 0.0624, 0.2365, 0.6022], ["O", 0.3395, 0.4864, 0.5334], ["O", 0.1956, 0.4561, 0.3119], ["B", 0.2169, 0.1556, 0.7344], ["B", 0.732, 0.7312, 0.4188], ["B", 0.0348, 0.3607, 0.8583], ["B", 0.6539, 0.9023, 0.4311], ["O", 0.7862, 0.1356, 0.2948], ["O", 0.2524, 0.0298, 0.5885], ["O", 0.3182, 0.4868, 0.8989], ["O", 0.8902, 0.6786, 0.5221], ["O", 0.5952, 0.554, 0.3084], ["O", 0.974, 0.3688, 0.8186], ["O", 0.2611, 0.3732, 0.4562], ["B", 0.3581, 0.8666, 0.7496], ["O", 0.5499, 0.9635, 0.9056], ["B", 0.1579, 0.9495, 0.4262], ["O", 0.1962, 0.3653, 0.2153], ["O", 0.033, 0.5145, 0.2939], ["O", 0.3047, 0.6487, 0.5742], ["B", 0.5087, 0.964, 0.3895], ["O", 0.6833, 0.8018, 0.735], ["B", 0.198, 0.3509, 0.7413], ["B", 0.4574, 0.8435, 0.8842], ["O", 0.6894, 0.1646, 0.769], ["O", 0.1405, 0.4177, 0.7597], ["B", 0.0562, 0.9352, 0.3496], ["O", 0.0815, 0.5331, 0.4866], ["O", 0.8964, 0.8339, 0.577], ["B", 0.6807, 0.0415, 0.9039], ["O", 0.1239, 0.313, 0.8587], ["O", 0.2643, 0.2945, 0.3257], ["O", 0.6934, 0.8087, 0.6093], ["B", 0.6481, 0.3222, 0.8756], ["B", 0.8499, 0.4596, 0.7471], ["O", 0.6418, 0.669, 0.2369], ["B", 0.4881, 0.847, 0.4988], ["O", 0.9639, 0.6371, 0.45], ["B", 0.2503, 0.1705, 0.3341], ["O", 0.6595, 0.6443, 0.3837], ["O", 0.4084, 0.5845, 0.4539], ["O", 0.7295, 0.6576, 0.6893], ["O", 0.7073, 0.2532, 0.2469], ["O", 0.7126, 0.6189, 0.8319], ["B", 0.9659, 0.583, 0.2857], ["O", 0.4926, 0.062, 0.3679], ["O", 0.7985, 0.7036, 0.452], ["B", 0.3658, 0.7854, 0.5683], ["O", 0.848, 0.5584, 0.7208], ["O", 0.2482, 0.6893, 0.3155], ["O", 0.5301, 0.3214, 0.8861], ["O", 0.0007, 0.4018, 0.8984], ["O", 0.2529, 0.9776, 0.452], ["B", 0.0042, 0.8096, 0.2769], ["B", 0.002, 0.0142, 0.2497], ["B", 0.2501, 0.3634, 0.8755], ["O", 0.3079, 0.4207, 0.7129], ["B", 0.45, 0.3503, 0.8597], ["O", 0.7451, 0.3037, 0.327], ["O", 0.6801, 0.4541, 0.3595], ["B", 0.314, 0.7795, 0.435], ["B", 0.6962, 0.2646, 0.7963], ["B", 0.6212, 0.6876, 0.587], ["B", 0.3451, 0.9874, 0.583], ["O", 0.6567, 0.9507, 0.7857], ["B", 0.3757, 0.3589, 0.6968], ["O", 0.6787, 0.2896, 0.5728], ["B", 0.3472, 0.7342, 0.8145], ["B", 0.3341, 0.4817, 0.4872], ["O", 0.0572, 0.9191, 0.3978], ["O", 0.6961, 0.4473, 0.6588], ["B", 0.0736, 0.6215, 0.4565], ["O", 0.4513, 0.878, 0.2903], ["O", 0.3173, 0.6128, 0.8341], ["O", 0.8921, 0.0123, 0.27], ["O", 0.5032, 0.2662, 0.6218], ["O", 0.6857, 0.6407, 0.5582], ["B", 0.882, 0.6694, 0.4746], ["O", 0.0237, 0.7064, 0.2635], ["B", 0.603, 0.5412, 0.8036], ["O", 0.6039, 0.8805, 0.4756], ["H", 0.7072, 0.194, 0.223], ["H", 0.6304, 0.8251, 0.2198], ["H", 0.6844, 0.6161, 0.2314], ["H", 0.2723, 0.3579, 0.2053], ["H", 0.0234, 0.3702, 0.9262], ["H", 0.1725, 0.0169, 0.8876], ["H", 0.8359, 0.389, 0.8971], ["H", 0.307, 0.0244, 0.8814]]}, "structure_after_r2scan": {"lattice_angstrom": [[11.46, 0.0, 0.0], [-5.73, 9.924, 0.0], [0.0, 0.0, 28.599]], "sites_fractional": [["Mo", 0.1999, 0.7042, 0.0646], ["Se", 0.8667, 0.3707, 0.0074], ["Se", 0.867, 0.3708, 0.1234], ["Mo", 0.3668, 0.0373, 0.0648], ["Se", 0.0328, 0.7038, 0.0067], ["Se", 0.0337, 0.7042, 0.1231], ["Mo", 0.1999, 0.2035, 0.0649], ["Se", 0.8663, 0.8701, 0.0068], ["Se", 0.8666, 0.8707, 0.1232], ["Mo", 0.3666, 0.5372, 0.0648], ["Se", 0.0332, 0.2039, 0.0068], ["Se", 0.0326, 0.2033, 0.1227], ["Mo", 0.5331, 0.8702, 0.0651], ["Se", 0.2002, 0.5374, 0.0066], ["Se", 0.2002, 0.5384, 0.1228], ["Mo", 0.5338, 0.3703, 0.0648], ["Se", 0.1999, 0.0371, 0.0067], ["Se", 0.2, 0.037, 0.1231], ["Mo", 0.6998, 0.7035, 0.0651], ["Se", 0.3668, 0.3702, 0.0067], ["Se", 0.3671, 0.3704, 0.1227], ["Mo", 0.8663, 0.0369, 0.0648], ["Se", 0.5337, 0.7038, 0.0069], ["Se", 0.5328, 0.7032, 0.1231], ["Mo", 0.6999, 0.2041, 0.0651], ["Se", 0.367, 0.8707, 0.0066], ["Se", 0.3664, 0.8704, 0.1231], ["Mo", 0.8668, 0.5375, 0.0651], ["Se", 0.5336, 0.2037, 0.0066], ["Se", 0.5331, 0.2036, 0.1231], ["Mo", 0.0332, 0.8705, 0.0649], ["Se", 0.7002, 0.5372, 0.0068], ["Se", 0.7, 0.5369, 0.1232], ["Mo", 0.0336, 0.371, 0.0651], ["Se", 0.6996, 0.0372, 0.0072], ["Se", 0.7001, 0.0375, 0.123], ["O", 0.3632, 0.852, 0.8551], ["B", 0.3836, 0.0518, 0.3338], ["O", 0.6044, 0.9559, 0.3924], ["B", 0.8066, 0.7274, 0.8301], ["O", 0.6463, 0.211, 0.8347], ["O", 0.4685, 0.9606, 0.7568], ["O", 0.152, 0.7169, 0.426], ["O", 0.1107, 0.0883, 0.6313], ["O", 0.1291, 0.086, 0.3409], ["B", 0.7958, 0.7145, 0.5627], ["O", 0.1744, 0.0106, 0.7333], ["O", 0.2756, 0.8432, 0.57], ["O", 0.2872, 0.7435, 0.7802], ["O", 0.7447, 0.3358, 0.7661], ["B", 0.3655, 0.584, 0.576], ["O", 0.0425, 0.9243, 0.2543], ["B", 0.6371, 0.5347, 0.3599], ["B", 0.7418, 0.417, 0.325], ["O", 0.3178, 0.2778, 0.8653], ["B", 0.6055, 0.6745, 0.2949], ["B", 0.7614, 0.516, 0.6815], ["B", 0.0588, 0.8018, 0.8483], ["B", 0.2144, 0.9438, 0.7025], ["O", 0.2929, 0.46, 0.391], ["B", 0.533, 0.1974, 0.5786], ["O", 0.1216, 0.1521, 0.2371], ["O", 0.3406, 0.2186, 0.7033], ["B", 0.7271, 0.2106, 0.2891], ["B", 0.0155, 0.1158, 0.6142], ["B", 0.1693, 0.571, 0.3106], ["O", 0.969, 0.4047, 0.7391], ["O", 0.3623, 0.1602, 0.3339], ["O", 0.4866, 0.4166, 0.6621], ["O", 0.2584, 0.8625, 0.7192], ["B", 0.8123, 0.893, 0.6099], ["B", 0.9843, 0.2898, 0.5708], ["B", 0.5345, 0.833, 0.2659], ["O", 0.4503, 0.0696, 0.5634], ["O", 0.6766, 0.7995, 0.4075], ["O", 0.5081, 0.4053, 0.8176], ["B", 0.7879, 0.3056, 0.5544], ["O", 0.6158, 0.8815, 0.2279], ["B", 0.1028, 0.2625, 0.2362], ["O", 0.8589, 0.4047, 0.5217], ["B", 0.9927, 0.4494, 0.515], ["B", 0.6905, 0.8172, 0.7779], ["O", 0.1483, 0.9232, 0.8722], ["O", 0.6269, 0.5429, 0.7555], ["B", 0.0386, 0.3908, 0.7752], ["O", 0.1063, 0.7234, 0.8369], ["O", 0.0541, 0.3899, 0.5384], ["O", 0.832, 0.5363, 0.3025], ["O", 0.4575, 0.7268, 0.8889], ["B", 0.8888, 0.133, 0.2731], ["B", 0.6988, 0.6514, 0.7262], ["O", 0.3428, 0.7916, 0.4746], ["O", 0.9369, 0.7975, 0.844], ["B", 0.3489, 0.6075, 0.8728], ["O", 0.8817, 0.0252, 0.6212], ["O", 0.5303, 0.7366, 0.2956], ["B", 0.1783, 0.0209, 0.6216], ["B", 0.556, 0.3645, 0.6392], ["O", 0.9847, 0.251, 0.2524], ["O", 0.8511, 0.2494, 0.5794], ["O", 0.7439, 0.7994, 0.818], ["O", 0.467, 0.6302, 0.6079], ["B", 0.3082, 0.4582, 0.4369], ["O", 0.3649, 0.8555, 0.3944], ["B", 0.2583, 0.4158, 0.346], ["O", 0.8251, 0.0769, 0.8947], ["O", 0.7322, 0.3365, 0.9059], ["O", 0.4705, 0.833, 0.5409], ["O", 0.2065, 0.9533, 0.6554], ["O", 0.1593, 0.2069, 0.7477], ["B", 0.5908, 0.9787, 0.7702], ["B", 0.3341, 0.8376, 0.2982], ["O", 0.0034, 0.8455, 0.3339], ["O", 0.2976, 0.9326, 0.3112], ["O", 0.053, 0.2367, 0.5931], ["O", 0.3403, 0.4794, 0.5465], ["O", 0.206, 0.4755, 0.3188], ["B", 0.2226, 0.1446, 0.728], ["B", 0.7127, 0.7109, 0.4254], ["B", 0.0389, 0.3509, 0.86], ["B", 0.6189, 0.8711, 0.4232], ["O", 0.7787, 0.1247, 0.2932], ["O", 0.2251, 0.0202, 0.578], ["O", 0.3496, 0.4916, 0.8829], ["O", 0.8557, 0.6689, 0.5321], ["O", 0.5815, 0.58, 0.3279], ["O", 0.9849, 0.3651, 0.8192], ["O", 0.2449, 0.3573, 0.4709], ["B", 0.3382, 0.8549, 0.7528], ["O", 0.5711, 0.9649, 0.8947], ["B", 0.1579, 0.9688, 0.4392], ["O", 0.1996, 0.3829, 0.2196], ["O", 0.034, 0.5261, 0.3049], ["O", 0.287, 0.6438, 0.5747], ["B", 0.4903, 0.9596, 0.3828], ["O", 0.7129, 0.7742, 0.7356], ["B", 0.2143, 0.3444, 0.7418], ["B", 0.4612, 0.8454, 0.8791], ["O", 0.6965, 0.1079, 0.7735], ["O", 0.1629, 0.4093, 0.7656], ["B", 0.0679, 0.9597, 0.3594], ["O", 0.068, 0.5501, 0.4841], ["O", 0.8734, 0.839, 0.5826], ["B", 0.702, 0.0187, 0.8949], ["O", 0.1306, 0.3072, 0.8613], ["O", 0.2808, 0.3164, 0.3288], ["O", 0.6801, 0.8159, 0.6225], ["B", 0.6372, 0.2781, 0.8728], ["B", 0.8535, 0.4112, 0.7381], ["O", 0.6978, 0.7039, 0.2597], ["B", 0.4677, 0.8318, 0.4933], ["O", 0.9442, 0.6609, 0.4579], ["B", 0.2601, 0.189, 0.3348], ["O", 0.681, 0.5939, 0.4024], ["O", 0.3932, 0.5678, 0.4657], ["O", 0.7495, 0.6299, 0.6861], ["O", 0.645, 0.198, 0.2526], ["O", 0.7325, 0.5892, 0.8304], ["B", 0.9675, 0.5936, 0.2942], ["O", 0.4932, 0.0634, 0.3577], ["O", 0.7856, 0.7371, 0.4656], ["B", 0.3441, 0.7764, 0.5623], ["O", 0.8507, 0.5033, 0.7088], ["O", 0.2598, 0.7043, 0.3073], ["O", 0.515, 0.2719, 0.8809], ["O", 0.9891, 0.3743, 0.9001], ["O", 0.2437, 0.9887, 0.4683], ["B", 0.0242, 0.8308, 0.2868], ["B", 0.023, 0.0326, 0.2558], ["B", 0.2637, 0.3606, 0.8691], ["O", 0.3233, 0.4155, 0.7129], ["B", 0.4514, 0.3219, 0.8553], ["O", 0.7543, 0.3058, 0.3221], ["O", 0.6454, 0.4208, 0.3512], ["B", 0.2888, 0.7883, 0.4322], ["B", 0.6987, 0.2197, 0.7916], ["B", 0.6023, 0.6926, 0.6018], ["B", 0.3167, 0.9778, 0.57], ["O", 0.6103, 0.8733, 0.7799], ["B", 0.3835, 0.351, 0.6924], ["O", 0.6582, 0.2681, 0.5605], ["B", 0.2698, 0.7315, 0.8279], ["B", 0.3247, 0.4676, 0.5003], ["O", 0.0665, 0.9459, 0.4078], ["O", 0.691, 0.4201, 0.6481], ["B", 0.0523, 0.6412, 0.458], ["O", 0.4532, 0.8872, 0.2745], ["O", 0.2508, 0.6089, 0.8469], ["O", 0.9064, 0.0219, 0.2733], ["O", 0.4886, 0.2559, 0.6107], ["O", 0.6611, 0.6384, 0.5734], ["B", 0.8601, 0.6841, 0.4849], ["O", 0.0279, 0.7186, 0.2736], ["B", 0.6239, 0.5131, 0.8018], ["O", 0.5815, 0.8638, 0.4689], ["H", 0.626, 0.1222, 0.2329], ["H", 0.674, 0.8431, 0.2254], ["H", 0.7381, 0.6476, 0.2603], ["H", 0.2776, 0.3799, 0.2086], ["H", 0.0123, 0.3407, 0.9274], ["H", 0.1399, 0.0042, 0.8709], ["H", 0.8195, 0.344, 0.8995], ["H", 0.2424, 0.9457, 0.8713]]}, "definitions": "The barrier for holes is the channel's valence edge less the insulator's, and that for electrons is the insulator's conduction edge less the channel's. By our own rule, the glass's valence edge passes over one filled level for every 20 anions, which in oxides usually puts it 0.2 to 0.7 eV under the highest, and with nitrogen can put it further. Its conduction edge passes over up to as many empty levels that are spread over fewer than ten atoms.", "run_times": ["r²SCAN and HSE06 on the channel in our DFT code, 2 runs (3 to 12 atoms): 10 to 58 s each on 16 vCPUs (AMD EPYC).", "melt, quench and vibrations of the glass with PET-MAD, 6 runs (130 atoms): 1,594 to 1,760 s each on 4 vCPUs (Intel Xeon).", "r²SCAN relaxation of the glass in our DFT code, 6 runs (130 atoms): 505 to 1,236 s each on 16 vCPUs (AMD EPYC, Intel Xeon).", "levels of the glass in our DFT code, once with HSE06 and twice with dielectric-dependent PBE0, 6 runs (130 atoms): 222 to 370 s each on 16 vCPUs (AMD EPYC, Intel Xeon).", "melt and quench of the film with PET-MAD, 16 runs (167 atoms): 1,559 to 3,298 s each on 4 vCPUs (AMD EPYC, Intel Xeon).", "relaxation of the sheet on the film with PET-MAD and D3, 16 runs (203 atoms): 794 to 1,612 s each on 4 vCPUs (AMD EPYC).", "r²SCAN+rVV10 relaxation of the stack in our DFT code, 16 runs (203 atoms): 76 to 154 s each on 16 vCPUs (AMD EPYC, Intel Xeon)."]}